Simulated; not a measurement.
{"formula": "Cs2CuSb", "space_group": "Cmcm", "property": "band gap", "method": {"name": "HSE06, without phonons or spin–orbit coupling, but for the values that name the coupling", "program": "dft", "known_error": "In our tests on 80 compounds of Cu or Ag, HSE06 missed the measured gap by 0.35 eV on average, and was usually too narrow."}, "notes": ["The change that spin–orbit coupling makes to the gap is from HSE06 made self-consistent with it.", "Coordinates of k are in the reciprocal axes of the conventional cell."], "structure": {"cell": {"a": 11.65, "b": 7.783, "c": 6.886}, "sites": [["Cs", "8g", 0.1646, 0.3262, 0.25], ["Cu", "4a", 0, 0, 0], ["Sb", "4c", 0, 0.7696, 0.25]], "relaxed_in": "r²SCAN+rVV10", "starting_structure": "a calculated one, made by putting other elements into a structure from the Materials Project or the Crystallography Open Database and relaxing it with the learned potential PET-OMat"}, "values": {"band_gap_eV": 1.89, "gap_type": "indirect", "valence_top_at": "Γ", "conduction_bottom_at": "zone-boundary point k = (0.5, 0.5, 0)", "least_direct_gap_eV": 1.98, "least_direct_gap_at": "Γ", "band_gap_with_spin_orbit_eV": 1.88, "least_direct_gap_with_spin_orbit_eV": 1.98}, "ground_state": {"method": "r²SCAN+rVV10", "program": "dft", "energy_above_hull_meV_per_atom": 44, "band_gap_eV": 1.38, "band_gap_with_spin_orbit_eV": 1.38, "magnetic_order": "none"}, "run_times": {"this_property": ["HSE06 single point with band energies, 3 runs (8 atoms): from 17 s (3×3×3 k-mesh, bands at 1 k-point) to 22 s (60 k-points, bands at 6 k-points) on 16 vCPUs, summing to 59 s.", "HSE06+SOC single point with band energies (8 atoms, 3×3×3 k-mesh, bands at 1 k-point): 38 s on 16 vCPUs (AMD EPYC).", "Together these used 26 vCPU-minutes."]}}